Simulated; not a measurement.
{"formula": "ScPt2Si3", "space_group": "C2/m", "property": "electric field gradients and quadrupole couplings", "method": {"name": "r²SCAN", "program": "dft", "known_error": "These runs use's own PAW data, which differ from the ground state's."}, "notes": ["The gradients are for atoms at rest. Vzz is the tensor's principal value of largest size. A coupling is the size of eQVzz/h, for the isotope's tabulated quadrupole moment Q (Stone, IAEA, INDC(NDS)-0833, 2021). A site's number counts its element's sites in the structure's order.", "Spin–orbit coupling is left out, which can move the gradients at and beside Pt. In our tests it moved some heavy elements' by next to nothing, and Bi's in Bi₂Se₃ by over half."], "caution": "Some of these results are doubtful; see the notes after them.", "structure": {"cell": {"a": 15.241, "b": 3.903, "c": 7.2, "beta": 116.8}, "sites": [["Sc", "4i", 0.1212, 0, 0.1506], ["Pt", "4i", 0.216, 0, 0.7087], ["Pt", "4i", 0.4905, 0, 0.1814], ["Si", "4i", 0.0452, 0, 0.6773], ["Si", "4i", 0.3186, 0, 0.1057], ["Si", "4i", 0.336, 0, 0.5418]], "relaxed_in": "r²SCAN", "starting_structure": "a calculated one from the Alexandria database"}, "values": {"sites": {"Sc": {"Vzz_1e21_V_per_m2": 3.62, "asymmetry": 0.55, "isotope": "45Sc", "quadrupole_coupling_size_MHz": 19.3, "highest_NQR_line_MHz": 4.0}, "Pt1": {"Vzz_1e21_V_per_m2": -8.44, "asymmetry": 0.55, "Vzz_axis": "towards a neighbouring Si"}, "Pt2": {"Vzz_1e21_V_per_m2": -5.04, "asymmetry": 0.61, "Vzz_axis": "at 55° to its shortest bond (to Si)"}, "Si1": {"Vzz_1e21_V_per_m2": -2.84, "asymmetry": 0.91}, "Si2": {"Vzz_1e21_V_per_m2": -2.8, "asymmetry": 0.38}, "Si3": {"Vzz_1e21_V_per_m2": 2.86, "asymmetry": 0.07}}}, "ground_state": {"method": "r²SCAN", "program": "dft", "energy_above_hull_meV_per_atom": 83, "magnetic_order": "none"}, "notes_on_the_results": {"notes": ["By Löwdin's projections in the DFT code, Pt1's d orbitals hold 8.89 electrons, and dxy + dx²−y² − (dxz + dyz)/2 − dz² is −0.04, with z along the axis of Vzz; Pt2's d orbitals hold 8.94 electrons, and dxy + dx²−y² − (dxz + dyz)/2 − dz² is −0.09, with z along the axis of Vzz. These counts move charge from anions to cations, so they compare only between sites with like neighbours, and to about 0.03 electron. A positive imbalance makes Vzz more positive, but uneven p orbitals, which aren't counted, often outweigh it.", "The gradient at Pt1 and Pt2 is what is left of large parts that cancel.", "At Sc, Si1, Si2 and Si3, a coarser mesh of k-points may change the gradient by up to a quarter, or by 0.04 × 10²¹ V/m² where it is small.", "We haven't compared a gradient at Pt1 and Pt2 with measurement, so the known error doesn't cover it.", "Where the asymmetry is near 1, Vzz's sign and axis say little.", "The remaining notes are on the crystal's structure and ground state.", "Another structure of this formula, one built by analogy in space group I4/mmm, lies 32 meV per atom below the crystal."]}, "run_times": {"this_property": ["r²SCAN single point with electric field gradients (12 atoms, 1,024 k-points): 2.6 min on 4 vCPUs (Intel Xeon).", "r²SCAN single point with electric field gradients on a coarser k-mesh as a check (12 atoms, 525 k-points): 1.7 min on 4 vCPUs (Intel Xeon).", "r²SCAN single point (12 atoms, 525 k-points): 17 s on 16 vCPUs (Intel Xeon).", "Together these used 22 vCPU-minutes."]}}